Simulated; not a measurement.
{"title": "A matched pair for the selective deposition of HfO₂: HfCp₂Me₂, with pyridine as the inhibitor, on Cu(111) and on HfO₂", "precursor": "HfCp₂Me₂ [bis(cyclopentadienyl)dimethylhafnium]", "inhibitor": "pyridine", "co-reactant": "H₂O [water]", "series": ["Selective deposition: each precursor, after pyridine, on two surfaces. The first is bare Cu(111), and the second is amorphous HfO₂ with 6.7 OH per nm²", "Selective deposition: HfCp₂Me₂ [bis(cyclopentadienyl)dimethylhafnium], after each inhibitor, on two surfaces. The first is bare Cu(111), and the second is amorphous HfO₂ with 6.7 OH per nm²"], "method": "Plane-wave PAW DFT, on periodic slabs. Learned potentials quenched any glass and proposed the poses and paths, and r²SCAN+rVV10 refined the lowest, so it gives the structures, bond lengths and charges. The other functionals' energies are single points on those structures, with hybrids only where the slab has a gap. A lower pose or path may exist, and only a few sorts of first reaction were searched. On a layer those were up to three sorts at what is left of the surface, and one attack on the inhibitor.", "known_errors": "Such calculations failed our test of whether they predict a measured selectivity. A kinetic rule, which we fixed beforehand, turned their energies into a call of growth on one surface, on the other, or with no selectivity. It was right for 22 of 50 published cases (44%), where always saying “no selectivity” is right for 25. Of the 25 selective cases it got 6 and had 3 backwards, and it called 9 of the other 25 selective. Where all the functionals agreed it was right for 19 of 38. On 24 further cases it got 11, as does that same guess. This tests the slabs, the energies and that rule together, and says nothing of any one energy's accuracy. The simpler comparisons of rates that are given here weren't tested themselves, and neither they nor the methods' agreement should be read as a forecast of whether or where a film grows. Each surface is one small, ideal patch, which is taken to stay as it is. A rate is that of the most reactive site that was found, however scarce, so a face with few such sites can seem as reactive as one with many. Steps, grain boundaries, dirt, later reactions, the precursor's decomposition in the gas and the growth of nuclei are left out, so a ratio of first steps' rates isn't a film's selectivity. This method's transition states missed our check against measurements: r²SCAN+rVV10 put 18 of 19, mostly of small molecules on silicon and metals, lower against the gas than experiments do, and was off by 0.38 eV on average (76% of their mean size, or 3.7 decades in a rate at 250 °C), and rev-vdW-DF2 by 0.30 eV (59%). A second check judged r²SCAN+rVV10's mean errors by pass marks that we fixed beforehand. Its measurements are mostly of small molecules, and its desorptions mostly of weakly bound ones, near 200 K. The 55 free-energy barriers to desorption from metals were 22% off, mostly too high, which passes, but is no better than guessing one value for all (rev-vdW-DF2 was 30% off, mostly too low, and misses). Without Au and Ag r²SCAN+rVV10's error is 32%, which would miss. The 31 on bare oxides and graphite were 18% off, which passes (rev-vdW-DF2 was 29% off, and misses). The 20 prefactors of desorption were 1.5 decades off, mostly too high, which only just passes, but is no better than guessing one value for all. The 16 free-energy barriers to a first reaction on metals were 26% off, mostly too low, which misses (rev-vdW-DF2 was 26% off, mostly too low, and misses). The 14 free-energy barriers to a layer's decomposition on metals were 51% off, mostly too high, which misses, and is no better than guessing one value for all (rev-vdW-DF2 was 50% off, and misses). The worst was four times too high, in a perfect layer that left its fragments no free site, and 3 more layers gave no value. The 10 chances that a precursor reacts at a collision were 4.2 decades off, too high in 8, which misses, and is no better than guessing one value for all (rev-vdW-DF2 was 4.0 decades off, too high in 8, and misses). About half of those references are our estimates from the dose that saturates a face, whereas the calculation is for its best site. The 12 chances that H₂ or CH₄ reacts at a collision with a metal were 1.6 decades off, too high in 12, which passes (rev-vdW-DF2 was 1.0 decades off, too high in 10, and passes). The 43 full layers' densities were 27% off, which misses. On metals the outcome was right for 42 of 43 molecules that react on heating, and 18 of 27 that leave whole, which misses. Another 5 of its slowest cases hadn't ended. No rate was checked for a precursor of Mo, Ru or Hf, on a native oxide, or for any precursor on a layer.", "definitions": "Energies are electronic ones, in eV, with no zero-point term. A binding energy, a top and a reaction energy count from the surface and the molecule apart, and are negative where they lie lower. A reaction's top is its highest saddle, or what stands in for one, and its products may lie higher still. Its barrier is that top above the whole molecule's bound state, as it's given. No barrier was searched between that state and the gas or a path's start, so the desorption barrier is taken as the binding's size. A reaction's values are those of the site where its path was followed, and its product may lie lower at another. A table of the fastest reaction's rates takes each method's own fastest at each temperature. But on a layer each reaction's way in from the gas was followed too, and gives the top where it's the harder step. A layer's loss counts from the intact layer, with any co-reactant apart. It's that of one of the better-held molecules, so a weaker one may go sooner, and the last ones later. A method that has no value for it is given r²SCAN+rVV10's in the fates. Those and the uptakes are a freshly dosed layer's, before any co-reactant. A star marks what is bound to the surface, and ·H a molecule or ligand that has taken up a hydrogen.", "rates": {"about": "Rates are by transition-state theory, from each named method's energies on r²SCAN+rVV10's structures, with a value for each temperature. The spread is the range of the methods' logarithms. rev-vdW-DF2 and optB88-vdW are close kin, so their agreement shows little. Gases are ideal, with their translation, rigid rotation, symmetry number and spin. Calculated vibrations are r²SCAN+rVV10's harmonic ones, of the whole molecule and of the surface's light atoms that it engages. A small imaginary one counts as real, and any under 50 cm⁻¹ is raised to that. Estimated vibrations come from a rule of ours, which turns a gas's rigid motions into soft vibrations and is fitted to calculated ones, so their prefactors are only typical ones. On 919 calculated states, most of them outside that fit, it misses the free energy's thermal part by 12% on average (about 13-fold in a rate at 280 °C), and by far more with bulky ligands, so it's shifted to match a like calculated state where there is one. For a bulky precursor that is bonded or reacting on an insulator's layer, that shift instead comes from fits of ours to how tightly its structure is held, made on about 4,000 calculated states. With each face left out in turn, they miss those states' thermal part by 5% on average (about threefold in a rate at 250 °C). They're less sure in the most crowded states, and at a top that is no saddle. On a conductor's layer the same fits are used, and are less sure, since they were made on insulators. They're corrected there by half of their mean miss on the clean face, for that precursor or else for others. Every site is taken to cover 0.2 nm², to match the calculated one, to ignore its neighbours and to trap each molecule that strikes it while it's empty. Desorption follows from that by detailed balance. “At once” marks a constant over kT/h, about 10¹³ s⁻¹, where this theory fails and no spread is given. A reaction's rate is how fast an unreacted site is converted for good, if that were its only reaction. A product can fall back until its by-product leaves, or until a further step uses it up, which is assumed to take a second. Only the time that a site spends unreacted is counted, so a rate can exceed that step's. A layer's group that leaves as a molecule counts as lost only once it's in the gas. An H atom that splits off an arriving molecule on a metal is assumed not to return. The rate includes the wait for a molecule, so it can't exceed the collisions, and methods that all reach that limit may still differ on the barrier. Tunnelling, other conformers and a weakly bound molecule's free gliding are left out, so the spread isn't the whole error. These are single steps on an ideal face, and not rates of growth.", "celsius": [150, 250, 350], "pressures_Pa": {"precursor": 10, "inhibitor": 100, "co-reactant": 100}}, "surfaces": {"Cu(111)": {"is": "bare Cu(111)", "work_function_eV": {"r²SCAN+rVV10": 4.93}}, "HfO₂": {"is": "amorphous HfO₂ with 6.7 OH per nm²", "note": "This is one patch of 1.2 nm² of one glass, whose sites differ from each other and from other patches'.", "slab's_band_edges_from_the_vacuum_eV": {"r²SCAN+rVV10": {"highest_filled": -5.69, "lowest_empty": -1.4}, "HSE06-D3(BJ)": {"highest_filled": -6.39, "lowest_empty": -1.07}}}}, "precursor_on_the_clean_surfaces": {"Cu(111)": {"cell": "0.88 nm², 64 atoms before the gas, 4×4 k-points and 510 eV", "whole_molecule": {"shortest_distances_Å": {"its H to the face's Cu": 1.99}, "bader_charge_of_the_bound_molecule_e": 0.03, "binding_energy_eV": {"r²SCAN+rVV10": -0.93, "rev-vdW-DF2": -0.69, "optB88-vdW": -0.87, "spread": "0.24 eV (26%)"}, "vibrations": "calculated", "desorption": {"log10_prefactor_per_second_at_250_C": 17.3, "log10_rate_constant_per_second": {"r²SCAN+rVV10": [7.1, 9.0, 10.4], "rev-vdW-DF2": [9.9, 11.3, 12.3], "optB88-vdW": [7.8, 9.7, 10.9], "spread": [2.8, 2.3, 1.9]}}}, "fastest_reaction_by_r²SCAN+rVV10_at_250_C": {"equation": "HfCp₂Me₂ → C₁₂H₁₅Hf* + H*, by C–H scission", "doubts": ["Some of these results are doubtful; see the notes after them."], "sort": "scission of one of its C–H bonds", "lengths_at_its_top_Å": {"C–H, parting": 1.7}, "bader_charge_of_the_gas's_atoms_at_its_end_e": -0.74, "reaction_energy_eV": {"r²SCAN+rVV10": -0.82, "rev-vdW-DF2": -0.26, "optB88-vdW": -0.34, "spread": "0.56 eV (68%)"}, "vibrations": "calculated", "log10_prefactor_per_second_at_250_C": 12.9, "notes_on_the_results": {"doubts": ["By r²SCAN+rVV10 at 250 °C its H could return within a second, so its rate holds only if that H is carried off.", "Its reaction energy is that of a lower form of the product, to which no way was calculated."]}}, "other_reactions": [{"equation": "HfCp₂Me₂ → HfC₁₁H₁₃* + CH₃*", "doubts": ["Some of these results are doubtful; see the notes after them."], "r²SCAN+rVV10": {"reaction_energy_eV": -0.92}, "notes_on_the_results": {"doubts": ["Its top is a constrained structure, and no saddle.", "At 250 °C its product mostly falls back.", "On its path the molecule comes near its periodic image, so the values include that contact."]}}, {"equation": "HfCp₂Me₂ → Hf(C₅H₅)₂Me* + Me*", "doubts": ["Its top is the highest structure on the lowest way through all that DFT's search calculated, and may be no true saddle.", "Some of these results are doubtful; see the notes after them."], "r²SCAN+rVV10": {"reaction_energy_eV": -0.95}, "notes_on_the_results": {"doubts": ["At 250 °C its product mostly falls back.", "Its top has no imaginary vibration among the atoms that were moved, so it's very flat, or needs more of the face to move."]}}, {"equation": "HfCp₂Me₂ → Hf(C₅H₅)Me₂* + C₅H₅*", "doubts": ["Some of these results are doubtful; see the notes after them."], "r²SCAN+rVV10": {"reaction_energy_eV": -0.96}, "notes_on_the_results": {"doubts": ["At 250 °C its product mostly falls back.", "On its path the molecule comes near its periodic image, so the values include that contact."]}}]}}, "inhibitor_on_the_clean_surfaces": {"Cu(111)": {"cell": "0.88 nm², 64 atoms before the gas, 4×4 k-points and 510 eV", "whole_molecule": {"shortest_distances_Å": {"its N to the face's Cu": 2.07}, "bader_charge_of_the_bound_molecule_e": 0.04, "binding_energy_eV": {"r²SCAN+rVV10": -0.98, "rev-vdW-DF2": -0.78, "optB88-vdW": -0.84, "spread": "0.20 eV (20%)"}, "vibrations": "calculated", "desorption": {"log10_prefactor_per_second_at_250_C": 16.4, "log10_rate_constant_per_second": {"r²SCAN+rVV10": [6.1, 8.1, 9.4], "rev-vdW-DF2": [8.5, 10.0, 11.0], "optB88-vdW": [7.7, 9.4, 10.5], "spread": [2.4, 1.9, 1.6]}}}, "fastest_reaction_by_r²SCAN+rVV10_at_250_C": {"equation": "pyridine → C₅H₄N* + H*, by C–H scission", "doubts": ["Some of these results are doubtful; see the notes after them."], "sort": "scission of one of its C–H bonds", "lengths_at_its_top_Å": {"C–H, parting": 1.57}, "bader_charge_of_the_gas's_atoms_at_its_end_e": -0.69, "reaction_energy_eV": {"r²SCAN+rVV10": -0.76, "rev-vdW-DF2": -0.35, "optB88-vdW": -0.32, "spread": "0.44 eV (58%)"}, "vibrations": "calculated", "log10_prefactor_per_second_at_250_C": 12.6, "notes_on_the_results": {"doubts": ["By r²SCAN+rVV10 at 250 °C its H could return within a second, so its rate holds only if that H is carried off."]}}}, "HfO₂": {"cell": "1.19 nm², 105 atoms before the gas, 1×1 k-points and 540 eV", "whole_molecule": {"shortest_distances_Å": {"its N to the face's Hf": 2.52}, "bader_charge_of_the_bound_molecule_e": 0.04, "binding_energy_eV": {"r²SCAN+rVV10": -1.37, "rev-vdW-DF2": -1.19, "optB88-vdW": -1.4, "HSE06-D3(BJ)": -1.48, "ωB97M-V": -1.47, "spread": "0.29 eV (21%)"}, "vibrations": "calculated", "desorption": {"log10_prefactor_per_second_at_250_C": 17.0, "log10_rate_constant_per_second": {"r²SCAN+rVV10": [2.2, 5.1, 7.0], "rev-vdW-DF2": [4.3, 6.8, 8.4], "optB88-vdW": [1.8, 4.7, 6.7], "HSE06-D3(BJ)": [0.9, 4.0, 6.1], "ωB97M-V": [1.0, 4.1, 6.2], "spread": [3.4, 2.8, 2.3]}}}, "reactions": "None was found, of the sorts that are searched."}}, "inhibitor_layers": {"Cu(111)": {"form": "a layer of C₅H₄N from pyridine, held by N–Cu and C–Cu bonds (pyridine → C₅H₄N* + ½ H₂)", "molecules_in_the_cell": 7, "molecules_per_nm2": 4.7, "height_Å": 5.3, "bonds_to_the_face": {"C–Cu": {"for_each_molecule": 1.7, "mean_Å": 2.06}, "N–Cu": {"for_each_molecule": 1.0, "mean_Å": 2.0}}, "share_of_the_face_hidden_from_above": 0.95, "widest_opening_from_above_Å": 1.0, "widest_opening_with_one_missing_Å": 2.7, "energy_of_adding_the_first_eV": {"r²SCAN+rVV10": -0.44, "rev-vdW-DF2": -0.2, "optB88-vdW": -0.22, "spread": "0.24 eV (55%)"}, "loss_by_H₂O": {"equation": "C₅H₄N* + H₂O → pyridine + OH*", "doubts": ["Some of these results are doubtful; see the notes after them."], "reaction_energy_with_the_by_product_in_the_gas_eV": {"r²SCAN+rVV10": 0.17, "rev-vdW-DF2": 0.15, "optB88-vdW": 0.19, "spread": "0.04 eV (24%)"}, "vibrations": "calculated", "log10_rate_per_molecule_per_second": {"r²SCAN+rVV10": [-5.6, -4.2, -3.2], "rev-vdW-DF2": [-6.6, -5.0, -3.9], "optB88-vdW": [-5.8, -4.3, -3.3], "spread": [1.0, 0.8, 0.7]}, "notes_on_the_results": {"doubts": ["A stretch of its way has no located saddle, and a higher one may lie there."]}}, "notes_on_the_results": {"doubts": ["At 200 °C, with the inhibitor at 100 Pa and what it gives off at 0.1 Pa, this layer's free energy is about 0.8 eV a cell above that of a layer of 2 molecules, by r²SCAN+rVV10 and a lone molecule's thermal terms. So it would fill only with more of the inhibitor, or less of that gas."]}}, "HfO₂": {"form": "a layer of whole pyridine molecules (pyridine → pyridine*)", "doubts": ["Some of these results are doubtful; see the notes after them."], "molecules_in_the_cell": 2, "molecules_per_nm2": 1.7, "height_Å": 3.2, "bonds_to_the_face": {"N–Hf": {"for_each_molecule": 1.0, "mean_Å": 2.47}}, "share_of_the_face_hidden_from_above": 0.38, "widest_opening_from_above_Å": 7.4, "widest_opening_with_one_missing_Å": 9.1, "face's_protons_left_in_the_cell": {"O–H": 8}, "energy_of_adding_the_first_eV": {"r²SCAN+rVV10": -1.37, "rev-vdW-DF2": -1.19, "optB88-vdW": -1.4, "HSE06-D3(BJ)": -1.48, "ωB97M-V": -1.47, "spread": "0.29 eV (21%)"}, "notes_on_the_results": {"doubts": ["By r²SCAN+rVV10 this form wouldn't be taken up in 100 s at 100 Pa and then stay for a second, between 100 and 300 °C, so the layer may not form.", "The layer that we call full hides 38% of the face, not counting the face's own groups, and has an opening 7.4 Å wide. One more molecule can be added, and only our criterion on its energy stops the layer there."]}}}, "precursor_on_a_full_layer": {"Cu(111)": {"note": "These take the layer as given, though r²SCAN+rVV10 doesn't show it to stay at 350 °C.", "cell": "1.48 nm², with 178 atoms in the slab and its layer, 2×2 k-points and a cutoff of 510 eV", "not_searched": ["The clean face's reaction HfCp₂Me₂ → C₁₂H₁₅Hf* + H*, by C–H scission wasn't searched here.", "The clean face's reaction HfCp₂Me₂ → Hf(C₅H₅)Me₂* + C₅H₅* wasn't searched here.", "The products of scission of its Hf–Me bond didn't keep their bonds as DFT relaxed them."], "whole_molecule": {"shortest_distances_Å": {"its Hf to an inhibitor's H": 3.42}, "height_of_its_Hf_above_the_undisturbed_layer's_highest_heavy_atom_Å": 4.0, "bader_charge_of_the_bound_molecule_e": -0.01, "binding_energy_eV": {"r²SCAN+rVV10": -0.62, "rev-vdW-DF2": -0.54, "optB88-vdW": -0.77, "spread": "0.23 eV (37%)"}, "vibrations": "estimated", "desorption": {"log10_prefactor_per_second_at_250_C": 17.8, "log10_rate_constant_per_second": {"r²SCAN+rVV10": [11.8, 12.9, "at once"], "rev-vdW-DF2": [12.7, "at once", "at once"], "optB88-vdW": [9.9, 11.5, 12.5], "spread": [2.8, null, null]}}}}, "HfO₂": "It wasn't calculated, since this layer isn't shown to stay at any of these temperatures, by any of the methods."}, "precursor_on_a_layer_with_one_molecule_missing": {"Cu(111)": {"note": "These take the layer as given, though r²SCAN+rVV10 doesn't show it to stay at 350 °C.", "cell": "1.48 nm², with 168 atoms in the slab and its layer, 2×2 k-points and a cutoff of 510 eV", "not_searched": ["The clean face's reaction HfCp₂Me₂ → C₁₂H₁₅Hf* + H*, by C–H scission wasn't searched here.", "The clean face's reaction HfCp₂Me₂ → Hf(C₅H₅)Me₂* + C₅H₅* wasn't searched here."], "whole_molecule": {"shortest_distances_Å": {"its Hf to an inhibitor's H": 3.34}, "height_of_its_Hf_above_the_undisturbed_layer's_highest_heavy_atom_Å": 2.6, "bader_charge_of_the_bound_molecule_e": -0.02, "binding_energy_eV": {"r²SCAN+rVV10": -0.73, "rev-vdW-DF2": -0.6, "optB88-vdW": -0.89, "spread": "0.29 eV (40%)"}, "vibrations": "estimated", "desorption": {"log10_prefactor_per_second_at_250_C": 17.8, "log10_rate_constant_per_second": {"r²SCAN+rVV10": [10.5, 11.9, 12.8], "rev-vdW-DF2": [12.0, "at once", "at once"], "optB88-vdW": [8.5, 10.3, 11.5], "spread": [3.5, null, null]}}}, "other_reactions": [{"equation": "[C₅H₄N]* + HfCp₂Me₂ → Me* + [C₅H₄N]Hf(C₅H₅)₂Me*, where the inhibitor's group is in square brackets", "doubts": ["Some of these results are doubtful; see the notes after them."], "r²SCAN+rVV10": {"reaction_energy_eV": 1.04}, "notes_on_the_results": {"doubts": ["At 250 °C its product mostly falls back.", "Its saddle wasn't followed down to the reactants and the products."]}}]}, "HfO₂": "It wasn't calculated, since this layer isn't shown to stay at any of these temperatures, by any of the methods."}, "comparison": {"about": "These are calculated steps on ideal slabs, and no forecast of whether or where a film grows, even where the methods agree. A rule that we built on such steps called 22 of 50 published cases of selective deposition rightly (44%), where always saying “no selectivity” gets 25. What follows comes from the same states as the rates above. The precursor's uptake is how often an empty site gains it for at least a second. Where the bound molecule stays that long, every collision is assumed to count, less any that a calculated saddle before that state turns back. Otherwise it's the collisions times the chance of its likeliest reaction that leaves its central atom there. It has a range where a product can fall back or carry that atom off, or where the whole molecule, if it ignored its neighbours, would fill most sites but leaves within a second, as the further step that uses that state up takes a second or no time. Where r²SCAN+rVV10 has a by-product leave within that second, its calculated exit is the further step, and gives no range. By our own criterion the inhibitor stays where a lone molecule takes the layer's form within 100 s at 100 Pa, and then can't return to the gas within a second. A form that loses an H to a metal, or an acidic one to a bare metallic nitride's N or a metal's adsorbed O (whose hop to the metal is assumed), stays instead unless it's over 0.2 eV uphill in free energy, with that H adsorbed or gone as H₂ at 0.1 Pa, and always where we lack the H's energy. The layer is then taken to be complete, unless heat removes one of its molecules, or takes one over the top of a scission on a metal (other than a β hydrogen's), within a second, which may only thin it, and the precursor then has no rate. Nor has it where a form that wouldn't last crosses such a top, or loses one of two fragments other than H, sooner than it returns to the gas. Otherwise, where no form stays the surface is taken to be clean, though a few molecules may still break there, and where only another form does, whose layer wasn't calculated, the precursor has no rate. A layer is full by our own cut-off on what a further molecule gains, and a missing molecule's site is as it was before the inhibitor came. Further bonds, cross-links and reactions of a molecule's leftover ligands are left out, and only a few sorts of loss were searched. A form that has given off a by-product is assumed not to return, though on a hydroxylated oxide it might, by taking a neighbouring OH's proton.", "the_inhibitor's_fate": {"Cu(111)": {"note": "These leave out its decomposition, which has no calculated rate.", "r²SCAN+rVV10": ["stays but may not fill its layer", "stays only if its by-product can't return", "doesn't stay"], "rev-vdW-DF2": ["doesn't stay", "doesn't stay", "doesn't stay"], "optB88-vdW": ["doesn't stay", "doesn't stay", "doesn't stay"]}, "HfO₂": {"r²SCAN+rVV10": ["doesn't stay", "doesn't stay", "doesn't stay"], "rev-vdW-DF2": ["doesn't stay", "doesn't stay", "doesn't stay"], "optB88-vdW": ["doesn't stay", "doesn't stay", "doesn't stay"], "HSE06-D3(BJ)": ["doesn't stay", "doesn't stay", "doesn't stay"], "ωB97M-V": ["doesn't stay", "doesn't stay", "doesn't stay"]}}, "log10_of_the_precursor's_uptake_on_Cu(111)_over_that_on_HfO₂": {"without the inhibitor": {"r²SCAN+rVV10": ["-4.5 to -0.5", "-3.2 to -0.3", "-2.4 to -0.1"], "rev-vdW-DF2": ["-6.7 to -3.0", "-5.1 to -2.3", "-3.9 to -1.8"], "optB88-vdW": ["-9.4 to -4.0", "-6.0 to -3.1", "-4.7 to -2.5"], "spread": [4.9, 2.8, 2.4]}}, "at_250_C": {"the inhibitor": "By r²SCAN+rVV10, on Cu(111) the inhibitor stays only if its by-product can't return, and on HfO₂ it doesn't stay. On Cu(111) the layer's form lasts only if the H that it loses is carried off. On Cu(111) the full layer's free energy is about 1.2 eV a cell above that of the clean face, with its by-product at 0.1 Pa, so it may not fill. On Cu(111) no rate is given for the layer's loss by heat. By rev-vdW-DF2 and optB88-vdW, on Cu(111) it doesn't stay.", "without the inhibitor": "By r²SCAN+rVV10, on Cu(111) the precursor is taken up by reacting (HfCp₂Me₂ → C₁₂H₁₅Hf* + H*, by C–H scission), at about 10^-2 s⁻¹, or at very roughly 10^1 s⁻¹ if the product of another path (HfCp₂Me₂ → Hf(C₅H₅)₂Me* + Me*), which can fall back, is used up at once. On Cu(111) that holds only if the H that it loses doesn't return, which is unlikely unless it reacts further, as the step is uphill in free energy even with that H gone as H₂. On HfO₂ the precursor is taken up by reacting (O–H* + HfCp₂Me₂ → O–Hf(C₅H₅)₂Me* + CH₄), at about 10^1 s⁻¹. Its calculated uptake is left undecided between the two by r²SCAN+rVV10, but at least tenfold faster on HfO₂ by rev-vdW-DF2 and optB88-vdW."}}}